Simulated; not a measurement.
{"formula": "Cs2UI5Br", "space_group": "Cm", "property": "effective masses", "method": {"name": "r²SCAN+U without spin–orbit coupling or phonons, as the bare bands' conductivity masses, averaged over each edge's carriers at 300 K", "program": "The DFT code and BoltzTraP2 26.3.1"}, "notes": ["A carrier's mass is the harmonic mean over directions.", "The distance to the next band is the least at one k-point, among the states within 0.1 eV of the edge.", "The moments are held in their order, which a real crystal may have lost at 300 K. Another order, even of nearly the same energy, can halve or double a heavy mass.", "Values are capped at 50 mₑ. A heavier mass is only rough, and the interpolation's noise can make it far too light.", "These masses can depend strongly on the U, and with the same U two codes differed by a quarter in one of our tests. Real carriers in such a crystal may hop as small polarons, which are left out.", "In reality an actinide's 5f bands are much changed by spin–orbit coupling and by correlation, which are left out, so the figures for any edge that is made of them are only a rough guide.", "The remaining notes are on the crystal's structure and ground state.", "The ground state's moments on uranium are the spins alone, without the orbital moments that spin–orbit coupling brings. The real moments on uranium, and their order, may be quite different, or they may vanish.", "An order of f orbitals can distort a crystal far more here than it really does.", "In our tests on UO₂, CeO₂ and CeF₃, the gap in r²SCAN+U was about 1 to 3 eV too narrow (against the measured gaps in Chen and Kaltsoyannis, J. Phys. Chem. C 126, 11426, 2022; Lukens et al., Chemical Science, 2023; and Itoh et al., Journal of Luminescence, 2009).", "With spin–orbit coupling a gap in r²SCAN+U is usually too narrow, so it needn't be nearer the real one than the gap without.", "r²SCAN+U can choose the wrong magnetic order, or give one to a crystal that really has none."], "caution": "Some of these results are doubtful; see the notes after them.", "values": {"electron_mass_mₑ": 30, "electron_masses_by_direction_mₑ": {"along b": 12, "at 5° from c": "over 50", "at 5° from the normal to the bc plane": "over 50"}, "electron_density_of_states_mass_mₑ": 14, "effective_density_of_conduction_states_at_300_K_per_cm3": 1.4e+21, "distance_to_the_next_conduction_band_of_its_spin_eV": 0.0, "hole_mass_mₑ": 4.4, "hole_masses_by_direction_mₑ": {"along c": 1.9, "along b": 8.2, "normal to the bc plane": 28}, "hole_density_of_states_mass_mₑ": 6.4, "effective_density_of_valence_states_at_300_K_per_cm3": 4.1e+20, "distance_to_the_next_valence_band_of_its_spin_eV": 0.0}, "structure": {"cell": {"a": 14.432, "b": 8.511, "c": 8.709, "beta": 126.74}, "sites": [["Cs", "2a", 0, 0, 0], ["Cs", "2a", 0.4969, 0, 0.4683], ["U", "2a", 0.2453, 0, 0.7228], ["I", "2a", 0.5033, 0, 0.0196], ["I", "4b", 0.2285, 0.2487, 0.9547], ["I", "4b", 0.2699, 0.2502, 0.5012], ["Br", "2a", 0.0089, 0, 0.4457]], "relaxed_in": "r²SCAN+U (U = 1 eV on uranium)", "starting_structure": "a calculated one from the Alexandria database"}, "ground_state": {"method": "r²SCAN+U", "program": "dft", "energy_above_hull_meV_per_atom": 1, "magnetic_order": "antiferromagnetic", "kind_of_order_is_decided_in_this_method": false}, "notes_on_the_results": {"notes": ["Electrons: 11.8 mₑ along b, 94 at 5° from c and 270 at 5° from the normal to the bc plane, with a harmonic mean of 30.3. Their density-of-states mass, with all bands and valleys, is 14.3 mₑ. At the edge's own wavevector, the next band of its spin lies 0.03 eV higher. Among the states within 0.1 eV of the edge, that vertical distance falls to zero.", "The gap of these bands, 1.59 eV, is well under HSE06's, 2.71, so their edges may be other states than the real ones, or have other shapes.", "The magnetic cell is twice as large as the crystal's primitive cell. That folds the bands, so the next band can be the same one, brought from another wavevector.", "A check of the slopes at some points suggests that the interpolation makes the electrons about 9% too heavy.", "The remaining notes are on the crystal's structure and ground state.", "The crystal's relaxation began in space group I4mm with 9 atoms in the primitive cell, and didn't keep that symmetry.", "The magnetic order is undecided, since the lowest states are too close to rank with confidence. The spins lie 8.4 Å or more apart and hardly couple, so they would be paramagnetic at all but the lowest temperatures.", "The gap depends on the order: in r²SCAN+U and on the same k-points, another state, with a net moment of 2.0 μB per formula unit, has a gap that is 0.14 eV narrower."], "on_the_method": {"known_error": "We have no test on magnets or on bands as narrow as its electrons' and holes', whose masses depend strongly on the functional and the U, and whose real carriers often hop as small polarons."}}, "run_times": {"this_property": ["r²SCAN+U single point with band energies, 5 runs (18 atoms, 54 k-points, spin-polarised): from 94 s (bands at 25 k-points) to 21 min (bands at 320 k-points) on 16 vCPUs, summing to 69 min.", "BoltzTraP2, band interpolation and Boltzmann transport (18 atoms, 18 bands, 436 irreducible k-points): 4 s on 4 vCPUs (AMD EPYC).", "Together these used 18 vCPU-hours."]}}